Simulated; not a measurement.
{"material": "amorphous Al₃₆B₂₉Ba₁₈Y₁₇ oxide", "family": "silicate glasses and oxynitrides", "design": {"base": "Al", "second": "Ba", "second_percent": 18, "third": "B", "third_percent": 29, "fourth": "Y", "fourth_percent": 17, "nitrogen": 0}, "nominal_atomic_percent": {"Al": 14.94, "B": 12.03, "Ba": 7.47, "O": 58.51, "Y": 7.05}, "method": "One cell of this glass, which learned potentials quenched from the melt and DFT then relaxed. One cell's values scatter about the glass's. Springs kept the hot anions from pairing. So fast a quench leaves more disorder than a real glass has, and the composition may really crystallise or unmix. VASP then calculated the cells in r²SCAN+rVV10 at one k-point, without spin. A cell counts as relaxed if no force is over 0.15 eV/Å. A learned potential proposes how the ions follow a strain or a field, and directions in which it slides are pinned. That can leave one cell's modulus a fifth too high. The moduli are Voigt's averages, an upper bound. Neighbours are counted within 1.32 times the cation's usual distance to its three nearest anions, and their means are over the cations. The mean bond length averages each kind of bond's median. The formation energy is from the elements' crystals and molecules, whose runs had their own cutoff and k-meshes, with no correction. The electrons' responses are plain r²SCAN's. The spectrum is of independent electrons on a finer mesh, with the empty bands raised by HSE06's shift. Tauc's line is fitted where α is 30,000 to 200,000 per cm, and no gap is given where it ends well below the cells' lowest transitions. The index is at 633 nm, from ε∞ in a finite field, with that spectrum's dispersion.", "check_against_measurements": {"summary": "Against measurements on dense films and bulk glasses of oxides and oxynitrides, this method's mean error, and its root-mean-square error in a change, were: density 1% low and 5% (45 cases); Young's modulus 18% low and 21% (29 cases); index 1% high and 3% (34 cases); dielectric constant κ 3% low and 37% (76 cases); Tauc gap 13% low and 23% (31 cases, and 1 with no value). Over amorphous materials of all sorts, they were 1% high and 2% for 50 bond lengths, and 1% high and 13% for 53 coordination numbers. No formation energy or thermal conductivity was compared.", "properties": {"density": {"bar": "met", "least_change_taken_as_resolved": "12%"}, "Young's modulus": {"bar": "missed, with an error in a change of 21% (23% among films), against a bar of 11% and 64% for predicting no change", "least_change_taken_as_resolved": "26%"}, "refractive index": {"bar": "missed, with an error in a change of 4.1% among films, against a bar of 3.5% and 19% for predicting no change", "least_change_taken_as_resolved": "7%"}, "dielectric constant κ": {"bar": "missed, with an error in a change of 37% (45% among films), against a bar of 15% and 90% for predicting no change", "least_change_taken_as_resolved": "57%"}, "Tauc gap": {"bar": "missed, with an error in a change of 23%, against a bar of 9% and 39% for predicting no change", "least_change_taken_as_resolved": "26%"}, "mean bond length": {"bar": "missed, with an error in a change of 2.7% among films, against a bar of 2% and 22% for predicting no change", "least_change_taken_as_resolved": "4%"}, "mean coordination number": {"bar": "missed, with an error in a change of 13% (15% among films), against a bar of 10% and 69% for predicting no change", "least_change_taken_as_resolved": "17%"}}}, "atoms_in_the_cell": {"Al": 15, "B": 12, "Ba": 8, "O": 59, "Y": 7}, "density_g_per_cm3": 3.707, "youngs_modulus_gpa": 66.452, "mean_coordination": 4.786, "mean_bond_length_angstrom": 2.101, "formation_energy_ev_per_atom": -3.179, "bulk_modulus_gpa": 50.811, "shear_modulus_gpa": 25.917, "failures": [], "structure_from_the_learned_potential": {"cubic_cell_side_angstrom": 11.294, "positions_angstrom": {"Al": [[5.618, 9.724, 0.7], [0.363, 7.397, 7.713], [0.423, 1.233, 1.912], [5.172, 4.038, 9.716], [8.175, 3.0, 3.152], [10.392, 2.217, 4.528], [5.767, 7.448, 5.279], [2.518, 10.603, 0.558], [1.885, 8.439, 5.396], [9.847, 9.746, 8.885], [10.281, 10.168, 6.363], [2.211, 2.172, 4.257], [4.323, 5.567, 0.304], [8.706, 8.35, 4.34], [7.669, 11.244, 10.541]], "B": [[10.645, 2.972, 11.202], [1.118, 3.25, 6.348], [8.716, 2.213, 0.414], [4.558, 9.555, 6.331], [7.408, 8.565, 9.952], [9.759, 5.653, 7.465], [5.286, 5.372, 7.168], [10.425, 6.562, 0.517], [0.95, 10.539, 9.488], [6.33, 2.089, 9.365], [0.856, 11.288, 5.338], [6.19, 2.985, 6.397]], "Ba": [[7.089, 0.045, 6.454], [7.27, 6.791, 1.997], [4.382, 1.96, 1.05], [4.176, 8.062, 8.866], [1.682, 4.825, 9.433], [3.208, 1.022, 7.905], [0.315, 5.554, 4.304], [10.201, 2.114, 8.23]], "O": [[4.378, 5.412, 2.024], [8.934, 9.689, 5.406], [2.091, 3.536, 5.384], [10.595, 7.896, 0.925], [9.408, 11.0, 7.74], [10.694, 6.044, 8.383], [8.946, 0.91, 11.271], [8.307, 9.181, 2.819], [7.902, 2.432, 1.489], [9.235, 3.245, 10.891], [4.839, 10.302, 7.424], [1.946, 0.829, 1.189], [3.634, 2.606, 3.388], [1.62, 7.539, 8.915], [5.402, 8.534, 1.917], [4.232, 10.724, 0.508], [3.754, 4.108, 10.814], [6.83, 4.057, 3.575], [8.316, 9.701, 9.869], [7.794, 7.403, 9.476], [8.672, 4.896, 7.847], [11.086, 3.175, 5.908], [10.786, 11.067, 2.257], [4.61, 6.654, 4.264], [5.791, 4.456, 6.202], [0.829, 0.052, 8.443], [1.414, 3.023, 7.624], [8.821, 1.455, 3.849], [9.488, 3.84, 3.988], [10.16, 7.535, 3.834], [9.866, 5.973, 6.154], [0.296, 5.964, 0.123], [10.893, 0.563, 5.51], [3.321, 6.996, 0.075], [0.239, 2.993, 10.248], [1.205, 7.108, 6.239], [6.187, 8.878, 10.506], [5.942, 5.386, 10.798], [3.311, 9.019, 6.175], [10.551, 8.776, 7.581], [1.825, 7.956, 3.725], [4.65, 4.951, 8.284], [10.733, 2.474, 1.168], [7.52, 2.816, 6.238], [11.161, 9.83, 10.046], [4.984, 2.157, 9.631], [5.495, 6.682, 6.893], [2.034, 0.624, 5.156], [0.706, 9.886, 5.452], [0.599, 2.111, 3.468], [5.239, 2.095, 6.555], [6.874, 10.954, 0.775], [2.162, 10.266, 10.137], [6.875, 3.359, 9.336], [1.953, 9.168, 1.395], [5.595, 9.177, 5.488], [7.029, 0.922, 9.249], [7.431, 7.097, 4.744], [9.181, 6.001, 0.435]], "Y": [[3.58, 7.587, 2.401], [0.026, 8.952, 2.698], [4.714, 4.449, 3.944], [8.613, 11.183, 2.263], [1.206, 7.983, 10.96], [8.093, 5.267, 9.967], [8.106, 4.881, 5.516]]}}, "structure_relaxed_by_dft": {"cubic_cell_side_angstrom": 11.275, "positions_angstrom": {"Al": [[5.612, 9.7, 0.718], [0.356, 7.382, 7.707], [0.426, 1.231, 1.909], [5.162, 4.04, 9.704], [8.156, 3.007, 3.13], [10.364, 2.22, 4.518], [5.748, 7.452, 5.264], [2.516, 10.589, 0.555], [1.877, 8.433, 5.404], [9.817, 9.726, 8.875], [10.256, 10.148, 6.358], [2.209, 2.176, 4.246], [4.321, 5.557, 0.322], [8.68, 8.327, 4.317], [7.655, 11.226, 10.523]], "B": [[10.663, 2.96, 11.163], [1.108, 3.25, 6.334], [8.729, 2.218, 0.395], [4.554, 9.551, 6.32], [7.402, 8.531, 9.947], [9.749, 5.635, 7.452], [5.288, 5.397, 7.164], [10.417, 6.52, 0.516], [0.942, 10.506, 9.459], [6.306, 2.081, 9.337], [0.849, 0.006, 5.344], [6.176, 2.995, 6.393]], "Ba": [[7.077, 0.057, 6.404], [7.24, 6.734, 1.977], [4.384, 1.959, 1.048], [4.161, 8.061, 8.87], [1.705, 4.817, 9.398], [3.197, 1.003, 7.893], [0.323, 5.552, 4.284], [10.182, 2.113, 8.215]], "O": [[4.403, 5.413, 2.039], [8.922, 9.667, 5.377], [2.082, 3.546, 5.366], [10.594, 7.849, 0.941], [9.371, 10.975, 7.728], [10.679, 6.021, 8.382], [8.939, 0.908, 11.24], [8.301, 9.15, 2.784], [7.902, 2.476, 1.456], [9.252, 3.233, 10.823], [4.858, 10.278, 7.426], [1.951, 0.834, 1.189], [3.628, 2.612, 3.375], [1.617, 7.534, 8.903], [5.389, 8.522, 1.947], [4.228, 10.695, 0.495], [3.749, 4.105, 10.809], [6.809, 4.05, 3.573], [8.299, 9.676, 9.868], [7.795, 7.377, 9.446], [8.662, 4.866, 7.822], [11.054, 3.181, 5.893], [10.769, 11.05, 2.259], [4.558, 6.644, 4.296], [5.794, 4.472, 6.206], [0.808, 0.015, 8.393], [1.413, 3.007, 7.608], [8.792, 1.46, 3.835], [9.471, 3.841, 3.966], [10.129, 7.504, 3.82], [9.858, 5.973, 6.143], [0.306, 5.923, 0.1], [10.861, 0.572, 5.51], [3.315, 6.982, 0.088], [0.295, 2.962, 10.224], [1.207, 7.091, 6.239], [6.187, 8.824, 10.527], [5.943, 5.367, 10.8], [3.295, 9.032, 6.176], [10.517, 8.752, 7.573], [1.809, 7.95, 3.731], [4.649, 4.98, 8.285], [10.708, 2.461, 1.156], [7.508, 2.811, 6.229], [11.134, 9.798, 10.036], [4.956, 2.162, 9.599], [5.501, 6.71, 6.888], [2.031, 0.639, 5.161], [0.698, 9.875, 5.463], [0.594, 2.108, 3.464], [5.211, 2.114, 6.54], [6.861, 10.941, 0.782], [2.159, 10.256, 10.112], [6.857, 3.353, 9.309], [1.943, 9.162, 1.398], [5.572, 9.186, 5.442], [6.998, 0.909, 9.23], [7.407, 7.082, 4.724], [9.168, 5.966, 0.436]], "Y": [[3.567, 7.577, 2.418], [0.013, 8.936, 2.698], [4.693, 4.441, 3.968], [8.597, 11.154, 2.265], [1.214, 7.958, 10.953], [8.097, 5.242, 9.941], [8.095, 4.885, 5.497]]}}, "run_times": ["melt and quench on the learned potential PET-MAD-S 1.6 (with VASP's single points, to correct its pressure), 6 runs (99 to 101 atoms): 3,677 to 5,063 s each on 4 vCPUs (Intel Xeon).", "r²SCAN+rVV10 relaxation in VASP, 6 runs (99 to 101 atoms): 252 to 1,903 s each on 16 vCPUs (AMD EPYC, Intel Xeon).", "r²SCAN response to a field in VASP, 4 runs (99 to 101 atoms): 826 to 1,698 s each on 16 vCPUs (AMD EPYC, Intel Xeon).", "r²SCAN+rVV10 force constants in VASP, 4 runs (99 to 101 atoms): 407 to 789 s each on 16 vCPUs (AMD EPYC, Intel Xeon).", "r²SCAN+rVV10 elastic constants in VASP, 5 runs (99 to 101 atoms): 430 to 973 s each on 16 vCPUs (AMD EPYC, Intel Xeon).", "HSE06 levels in VASP, 4 runs (99 to 101 atoms): 151 to 278 s each on 16 vCPUs (AMD EPYC, Intel Xeon).", "r²SCAN optical spectrum in VASP, 4 runs (99 to 101 atoms): 369 to 766 s each on 16 vCPUs (AMD EPYC, Intel Xeon)."]}